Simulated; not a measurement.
{"formula": "Pd3Ag4Au", "space_group": "Immm", "property": "Bader charges", "method": {"name": "r²SCAN, with Bader's analysis of the density", "program": "our DFT code", "known_error": "In our tests on over 100 crystals, our DFT code's and VASP's mean charges of an element differed by 0.01 e in the median, and by about 0.3 e at most, in perchlorates, where our DFT code's match a calculation with all the electrons."}, "notes": ["Sites are numbered by element in the order of the structure's list, and are given only where an element's atoms differ by 0.05 e or more.", "A Bader charge is not an oxidation state: in a salt it's usually smaller, and in an alloy it also counts how the atoms share the space.", "Our own script averages the atoms' charges, and gives any maximum of the density on a bond between two like atoms of a non-metal or metalloid to those atoms.", "Electrons between the atoms, as in an electride, count as an atom's unless the density has a maximum there.", "The values leave out spin–orbit coupling."], "values": {"mean_charges_e": {"Pd": -0.11, "Ag": 0.14, "Au": -0.23}, "charges_of_unlike_sites_e": {"Pd1": -0.07, "Pd2": -0.13}, "mean_basin_volumes_Å3": {"Pd": 16.5, "Ag": 15.8, "Au": 18.6}}, "structure": {"cell": {"a": 3.042, "b": 4.647, "c": 18.594}, "sites": [["Pd", "2a", 0, 0, 0], ["Pd", "4i", 0, 0, 0.2487], ["Ag", "4j", 0.5, 0, 0.1254], ["Ag", "4j", 0.5, 0, 0.372], ["Au", "2c", 0.5, 0.5, 0]], "relaxed_in": "r²SCAN", "starting_structure": "a calculated one from the Alexandria database"}, "ground_state": {"method": "r²SCAN", "program": "our DFT code", "energy_above_hull_meV_per_atom": 46, "magnetic_order": "none"}, "run_times": {"this_property": ["Our DFT code, r²SCAN single point with Bader charges (8 atoms, 784 k-points): 43 s on 4 vCPUs (AMD EPYC)."]}}